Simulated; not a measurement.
{"material": "amorphous SiO₂/largely crystalline HfO₂ with an oxide layer of 50% Dy and 50% Nd", "family": "dipole layers between amorphous silica and largely crystalline hafnia", "design": {"dopant": "Dy", "codopant": "Nd", "share": 50}, "added_cations_1e14_per_cm2": {"Dy": 3.63, "Nd": 3.63}, "method": "Learned potentials made this structure. NEP89 quenched the two films, and PET-MAD relaxed them, and then, with every mass set to 25 u, melted the middle of the stack at 5000 K, held it at 3200 K for 4.5 ps, cooled it to 1400 K in 9 ps and then to 100 K, and relaxed it. r²SCAN in our DFT code at 500 eV (PAW, Γ point, dipole correction) then relaxed it for up to 12 steps, towards 0.12 eV/Å. Atoms tagged 0 stayed where the potentials put them, and those tagged 2 moved as one body. The undoped stacks' and crystalline oxides' values were calculated beforehand in our DFT code, with the same PAW files. A threshold shift is the vacuum step of a blank, which is the same stack with a layer of HfO₂, less this stack's. The learned potential is poor for open 4f shells, so it melted Y in place of Dy, and only the DFT relaxation tells the two apart. There Dy is trivalent, with its 4f electrons held in the core, so their levels are left out of the gap. The learned potential is poor for open 4f shells, so it melted La in place of Nd, and only the DFT relaxation tells the two apart. There Nd is trivalent, with its 4f electrons held in the core, so their levels are left out of the gap.", "check_against_measurements": "This method missed its check: for six elements, differences between mean shifts were 0.32 V off, where 0.25 was allowed and predicting no change gives 0.44. That supports a large change's direction, and not its size. The other quantities are unchecked. Measured with Dy alone, in other stacks: about −0.25 V from a 1 nm cap, of which an unknown share reached the interface (Van Elshocht et al., Journal of Vacuum Science and Technology B 27, 209, 2009). No measured shift was compared for Nd.", "limits": "There is no silicon channel, gate metal or fixed charge, and the layer was put at the interface by hand. The potentials have no explicit long-range electrostatics. PET-MAD's energies favour large dipoles more than r²SCAN's do, so it probably exaggerates differences between layers. The slab's free faces can set its gap. The melt's height is fixed by an assumed volume for each oxide, which the added thickness mostly repeats.", "note": "This is one small glass. Its step scatters from glass to glass by 0.6 to 1.2 V, depending on the layer, so only the mean of many is a prediction. A state's shares are as our DFT code divides it among the atoms, and another division would give other shares.", "caution": "Some of these results are doubtful; see the notes after them.", "zero_of_the_shifts": "The blank only adds HfO₂ to HfO₂, which should shift nothing, yet its vacuum step lies 0.26 ± 0.05 V from that of the stack with no layer, for an unknown cause. So the zero of these shifts is unsure by about that much, and those from the blank were mostly more negative than the measured ones.", "threshold_shift_of_all_cells_V": {"mean": -0.592, "standard_error": 0.069, "cells": 128, "mean_from_the_stack_with_no_layer": -0.327}, "r2SCAN": {"vacuum_step_hafnia_less_silica_eV": -0.824, "slab_gap_eV": 4.423, "highest_filled_state_shares": {"O": 0.95, "Si": 0.0, "Hf": 0.05, "Dy": 0.0, "Nd": 0.0}, "lowest_empty_state_shares": {"O": 0.58, "Si": 0.04, "Hf": 0.08, "Dy": 0.05, "Nd": 0.25}, "threshold_shift_V": -0.76, "largest_force_left_eV_per_angstrom": 0.096, "dopants": {"Dy": {"effective_coordination_number": 5.2, "oxygen_bond_angstrom": 2.247, "share_of_its_oxygens_on_Si": 0.5, "share_of_its_oxygens_on_Hf": 0.5}, "Nd": {"effective_coordination_number": 5.0, "oxygen_bond_angstrom": 2.37, "share_of_its_oxygens_on_Si": 0.63, "share_of_its_oxygens_on_Hf": 0.42}}, "Si_O_Si_bridges": 40, "oxygens_on_one_Si": 16, "O_O_bonds": 0}, "structure_from_the_learned_potentials": {"cell_angstrom": [10.5, 10.5, 29.0], "elements": "O O Si O O O O Si O O O Si O O O Si O Si Si O O O O O O O Si O Si Si O O O Si O O Si O Si O Si O O O O Si O O Si O Si O O O O Si O O Si O O Si Si O O Si Si O Si Si O O O Hf O Hf O Hf Hf Hf Hf Hf O O O O O Hf O O O O O O O Hf O Hf O Hf O Hf O O Hf O Hf O Hf O O O Hf O O O O Hf O O O O O Hf O Hf Hf O O O Hf O Hf O O O O Hf O Hf O O O O Dy O O Dy O O O O O Dy Nd O O O Nd O Dy Nd Nd O", "tags": "01110110011110011111010011011001010100000110011000001100011110110000110111122212122222121112121122212221112212111122212212121121121111112222212111111111111111111111", "positions_angstrom": [[8.967, 6.445, 8.092], [10.277, 9.04, 12.147], [1.398, 4.298, 11.722], [4.889, 6.607, 9.867], [9.405, 0.626, 7.978], [5.911, 7.369, 12.378], [9.111, 4.89, 10.165], [9.169, 3.607, 6.223], [5.308, 5.463, 5.264], [5.685, 1.983, 18.285], [8.71, 6.124, 12.404], [8.045, 5.801, 10.946], [3.495, 8.92, 12.785], [7.286, 8.563, 7.856], [1.901, 3.538, 7.505], [2.306, 1.642, 12.868], [9.628, 0.684, 10.603], [2.03, 4.325, 8.894], [8.875, 0.032, 9.345], [2.709, 9.49, 9.573], [4.008, 9.13, 7.345], [3.621, 4.66, 8.999], [6.119, 5.39, 7.697], [0.86, 5.498, 8.765], [5.756, 10.052, 13.491], [4.269, 3.47, 16.52], [3.455, 10.267, 8.34], [6.598, 5.131, 11.104], [4.547, 10.08, 12.368], [6.698, 5.622, 6.145], [3.082, 10.198, 5.183], [3.664, 0.953, 12.353], [2.336, 0.606, 7.516], [10.024, 0.152, 12.098], [7.866, 4.524, 5.798], [5.287, 5.175, 14.798], [9.377, 0.523, 6.351], [7.292, 7.122, 5.789], [1.704, 3.716, 5.902], [3.676, 7.601, 5.049], [1.979, 0.696, 5.921], [2.271, 1.508, 14.515], [5.283, 9.893, 10.935], [3.804, 6.419, 7.229], [4.608, 0.813, 8.863], [3.897, 5.424, 13.924], [7.27, 0.185, 9.428], [8.884, 2.026, 5.899], [8.414, 7.812, 8.766], [9.402, 3.874, 7.808], [4.685, 5.792, 8.42], [0.396, 0.261, 5.774], [1.44, 3.603, 10.214], [3.296, 6.848, 14.425], [2.661, 4.949, 5.339], [9.754, 5.168, 8.713], [0.123, 4.007, 5.541], [1.73, 5.867, 11.616], [5.603, 3.699, 15.548], [4.278, 5.375, 12.336], [7.856, 7.265, 10.228], [7.172, 8.71, 6.222], [9.256, 4.839, 13.377], [6.107, 1.882, 11.0], [8.358, 9.813, 5.853], [4.127, 9.036, 5.728], [3.829, 6.07, 5.646], [2.122, 2.226, 5.346], [5.368, 6.181, 11.418], [5.802, 0.662, 10.019], [5.762, 9.239, 5.556], [9.425, 8.965, 9.25], [8.951, 1.955, 18.188], [7.355, 3.173, 18.586], [0.946, 0.854, 12.452], [3.892, 9.418, 22.416], [0.39, 5.537, 23.896], [2.139, 1.582, 23.519], [4.068, 8.476, 18.419], [7.387, 4.174, 22.426], [5.62, 5.924, 19.869], [2.14, 6.834, 23.524], [9.13, 5.584, 21.944], [7.392, 7.982, 23.951], [9.128, 0.334, 21.933], [0.39, 7.98, 23.947], [3.926, 9.658, 20.202], [0.39, 4.171, 22.421], [3.832, 6.962, 19.795], [1.889, 6.919, 17.993], [0.488, 1.632, 19.82], [5.643, 8.304, 22.135], [7.452, 4.432, 20.287], [2.139, 5.583, 21.941], [0.328, 4.479, 20.196], [0.294, 8.363, 18.463], [7.387, 2.729, 23.949], [7.389, 9.42, 22.416], [9.136, 3.058, 22.132], [9.096, 5.797, 19.813], [9.139, 8.304, 22.132], [0.389, 9.419, 22.418], [7.384, 0.287, 23.89], [2.315, 4.294, 18.314], [7.4, 8.482, 18.714], [9.107, 9.667, 18.358], [9.135, 1.584, 23.518], [5.638, 3.058, 22.135], [2.099, 0.456, 19.832], [5.641, 5.586, 21.943], [3.877, 8.834, 16.38], [6.966, 3.93, 16.403], [2.392, 2.989, 15.863], [5.605, 2.533, 14.478], [3.891, 0.284, 23.889], [2.141, 3.055, 22.13], [0.39, 2.727, 23.942], [9.145, 0.633, 19.781], [5.637, 0.335, 21.931], [3.89, 7.979, 23.946], [7.379, 9.716, 20.307], [2.14, 8.304, 22.132], [8.115, 3.748, 13.442], [5.641, 6.833, 23.529], [5.644, 4.52, 18.516], [4.052, 3.257, 18.649], [5.638, 1.58, 23.519], [3.75, 1.688, 19.909], [3.883, 4.48, 20.327], [0.382, 0.287, 23.889], [5.645, 0.619, 19.819], [0.51, 8.437, 16.335], [2.078, 5.755, 19.734], [7.409, 7.02, 20.124], [0.295, 6.966, 19.933], [0.399, 9.636, 20.248], [7.386, 5.537, 23.906], [9.138, 6.835, 23.528], [3.886, 2.727, 23.949], [3.89, 4.171, 22.423], [2.137, 0.332, 21.936], [2.177, 1.685, 17.423], [3.89, 5.537, 23.898], [5.733, 9.718, 18.338], [0.254, 3.217, 18.29], [8.908, 4.625, 18.139], [2.734, 4.484, 14.514], [5.028, 8.173, 14.615], [8.698, 0.407, 13.015], [2.349, 3.168, 12.425], [0.043, 4.19, 12.637], [9.549, 5.672, 14.764], [7.383, 1.723, 20.122], [6.99, 1.972, 12.958], [7.929, 8.473, 13.054], [0.727, 3.913, 16.214], [8.934, 7.166, 17.998], [7.16, 7.675, 15.076], [1.88, 8.164, 11.168], [5.804, 7.225, 18.13], [7.958, 5.93, 16.29], [2.01, 10.064, 16.014], [1.3, 6.224, 15.773], [2.111, 9.562, 18.317]]}, "structure_after_r2SCAN": {"cell_angstrom": [10.5, 10.5, 29.0], "elements": "O O Si O O O O Si O O O Si O O O Si O Si Si O O O O O O O Si O Si Si O O O Si O O Si O Si O Si O O O O Si O O Si O Si O O O O Si O O Si O O Si Si O O Si Si O Si Si O O O Hf O Hf O Hf Hf Hf Hf Hf O O O O O Hf O O O O O O O Hf O Hf O Hf O Hf O O Hf O Hf O Hf O O O Hf O O O O Hf O O O O O Hf O Hf Hf O O O Hf O Hf O O O O Hf O Hf O O O O Dy O O Dy O O O O O Dy Nd O O O Nd O Dy Nd Nd O", "tags": "01110110011110011111010011011001010100000110011000001100011110110000110111122212122222121112121122212221112212111122212212121121121111112222212111111111111111111111", "positions_angstrom": [[8.967, 6.445, 8.092], [10.442, 8.964, 12.067], [1.478, 4.296, 11.68], [4.915, 6.622, 9.846], [9.405, 0.626, 7.978], [5.992, 7.363, 12.329], [9.133, 4.873, 10.164], [9.169, 3.607, 6.223], [5.308, 5.463, 5.264], [5.778, 1.981, 18.093], [8.748, 6.108, 12.381], [8.07, 5.791, 10.932], [3.588, 8.911, 12.762], [7.286, 8.563, 7.856], [1.901, 3.538, 7.505], [2.39, 1.627, 12.778], [9.634, 0.641, 10.603], [2.026, 4.329, 8.889], [8.888, 0.01, 9.332], [2.726, 9.487, 9.569], [4.008, 9.13, 7.345], [3.614, 4.676, 9.006], [6.119, 5.39, 7.697], [0.86, 5.498, 8.765], [5.898, 10.032, 13.359], [4.36, 3.334, 16.344], [3.455, 10.267, 8.34], [6.629, 5.115, 11.054], [4.637, 10.062, 12.294], [6.698, 5.622, 6.145], [3.082, 10.198, 5.183], [3.744, 0.923, 12.282], [2.336, 0.606, 7.516], [10.139, 0.068, 12.046], [7.866, 4.524, 5.798], [5.417, 5.068, 14.698], [9.377, 0.523, 6.351], [7.292, 7.122, 5.789], [1.704, 3.716, 5.902], [3.676, 7.601, 5.049], [1.979, 0.696, 5.921], [2.324, 1.512, 14.418], [5.31, 9.828, 10.844], [3.804, 6.419, 7.229], [4.608, 0.813, 8.863], [4.014, 5.398, 13.885], [7.288, 0.156, 9.391], [8.884, 2.026, 5.899], [8.414, 7.812, 8.766], [9.402, 3.874, 7.808], [4.685, 5.792, 8.42], [0.396, 0.261, 5.774], [1.432, 3.58, 10.188], [3.453, 6.82, 14.42], [2.661, 4.949, 5.339], [9.754, 5.168, 8.713], [0.123, 4.007, 5.541], [1.816, 5.862, 11.55], [5.709, 3.567, 15.402], [4.334, 5.385, 12.29], [7.892, 7.269, 10.241], [7.172, 8.71, 6.222], [9.324, 4.814, 13.33], [6.158, 1.82, 10.984], [8.358, 9.813, 5.853], [4.127, 9.036, 5.728], [3.829, 6.07, 5.646], [2.122, 2.226, 5.346], [5.422, 6.184, 11.38], [5.824, 0.628, 9.979], [5.762, 9.239, 5.556], [9.443, 8.953, 9.22], [9.027, 1.923, 17.965], [7.451, 3.15, 18.385], [1.038, 0.832, 12.347], [3.963, 9.438, 22.17], [0.462, 5.557, 23.65], [2.21, 1.602, 23.274], [4.164, 8.513, 18.201], [7.459, 4.194, 22.18], [5.7, 5.943, 19.621], [2.212, 6.854, 23.278], [9.202, 5.605, 21.699], [7.464, 8.002, 23.705], [9.199, 0.354, 21.687], [0.461, 8.0, 23.701], [4.013, 9.669, 19.961], [0.461, 4.191, 22.176], [3.884, 6.959, 19.504], [1.886, 6.815, 17.718], [0.542, 1.644, 19.643], [5.714, 8.324, 21.89], [7.52, 4.452, 20.06], [2.21, 5.604, 21.695], [0.411, 4.489, 19.951], [0.363, 8.345, 18.205], [7.459, 2.749, 23.703], [7.461, 9.44, 22.171], [9.208, 3.078, 21.887], [9.174, 5.814, 19.584], [9.21, 8.324, 21.887], [0.46, 9.439, 22.172], [7.456, 0.307, 23.645], [2.421, 4.216, 18.06], [7.487, 8.49, 18.456], [9.188, 9.654, 18.106], [9.207, 1.604, 23.273], [5.71, 3.078, 21.889], [2.15, 0.478, 19.574], [5.713, 5.606, 21.697], [3.967, 8.938, 16.198], [7.076, 3.792, 16.24], [2.421, 2.996, 15.775], [5.72, 2.408, 14.328], [3.963, 0.304, 23.644], [2.213, 3.075, 21.884], [0.462, 2.748, 23.696], [9.226, 0.612, 19.55], [5.708, 0.355, 21.685], [3.962, 7.999, 23.701], [7.463, 9.717, 20.058], [2.212, 8.325, 21.886], [8.216, 3.687, 13.357], [5.713, 6.853, 23.283], [5.746, 4.542, 18.269], [4.172, 3.262, 18.464], [5.709, 1.6, 23.274], [3.819, 1.685, 19.681], [3.97, 4.508, 20.09], [0.453, 0.307, 23.643], [5.731, 0.613, 19.596], [0.602, 8.442, 16.083], [2.149, 5.729, 19.47], [7.483, 7.038, 19.874], [0.378, 6.977, 19.704], [0.46, 9.647, 19.992], [7.458, 5.558, 23.661], [9.21, 6.855, 23.283], [3.958, 2.747, 23.703], [3.961, 4.191, 22.178], [2.208, 0.352, 21.691], [2.109, 1.598, 17.26], [3.961, 5.557, 23.652], [5.832, 9.731, 18.103], [0.295, 3.208, 18.096], [8.974, 4.61, 17.934], [2.82, 4.475, 14.433], [5.145, 8.203, 14.536], [8.843, 0.26, 13.022], [2.449, 3.154, 12.339], [0.152, 4.218, 12.631], [9.598, 5.667, 14.701], [7.472, 1.722, 19.918], [7.148, 1.859, 12.88], [8.017, 8.436, 12.985], [0.769, 3.954, 16.048], [9.014, 7.14, 17.768], [7.266, 7.683, 14.971], [2.012, 8.147, 11.186], [5.888, 7.228, 17.866], [7.959, 5.88, 16.163], [2.091, 10.092, 15.861], [1.357, 6.22, 15.556], [2.189, 9.499, 18.115]]}, "notes_on_the_results": {"known_limit": "Where our DFT code holds a lanthanide's 4f shell in the core, it uses pslibrary's PAW files with an added f projector. That projector was set by agreement with VASP, so a repeat in VASP isn't wholly independent. "}, "run_times": ["melt and quench of 2 cells with the learned potential PET-MAD, 64 runs (164 atoms): 3,372 to 6,911 s each on 4 vCPUs (AMD EPYC).", "r²SCAN relaxation in our DFT code, 128 runs (164 atoms): 130 to 1,704 s each on 16 vCPUs (AMD EPYC, Intel Xeon).", "HSE06 single point in our DFT code, 4 runs (164 atoms): 450 to 790 s each on 16 vCPUs (AMD EPYC)."]}